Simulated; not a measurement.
{"formula": "Ba3Ca2Mg7", "space_group": "R-3m", "property": "relaxed structure and formation energy", "method": {"name": "r²SCAN", "program": "dft", "known_error": "On alloys and other crystals with few anions or none in our tests, it missed measured formation enthalpies by 0.05 eV per atom and volumes by 1.5% on average. Its competing phases and elements may have used any of our builds. Put on one zero, their energies agreed within 0.13 meV per atom in nine of ten, but about one magnetic run in fifty ended in another state."}, "notes": ["A learned potential took the relaxation's first steps, and DFT finished it. No distortion of lower symmetry was looked for, except any that an order of spins or orbitals brings, so the crystal may be unstable against one.", "The hull is built from a list of measured and predicted phases of these elements, in the same method. Most of those were relaxed by a learned potential and then loosely by DFT, which in a few left the potential's cell as it was.", "The states at the Fermi level are averaged over about 0.1 eV.", "A label such as Ba1 counts that element's sites, in the structure's order.", "The formation energy is relative to bcc Ba, fcc Ca and hcp Mg.", "Our list of phases has no other structure of this formula, so none was compared."], "structure": {"cell": {"a": 6.753, "c": 32.183}, "sites": [["Ba", "3a", 0, 0, 0], ["Ba", "6c", 0, 0, 0.1391], ["Ca", "6c", 0, 0, 0.3323], ["Mg", "3b", 0, 0, 0.5], ["Mg", "18h", 0.1658, 0.8342, 0.42]], "relaxed_in": "r²SCAN", "before_relaxation": {"source": "a calculated one from the Alexandria database", "space_group": "R-3m", "cell": {"a": 6.731, "c": 32.243}, "sites": [["Ba", "3a", 0, 0, 0], ["Ba", "6c", 0, 0, 0.1395], ["Ca", "6c", 0, 0, 0.3326], ["Mg", "3b", 0, 0, 0.5], ["Mg", "18h", 0.1664, 0.8336, 0.4199]]}}, "values": {"formation_energy_eV_per_atom": -0.049, "energy_above_hull_meV_per_atom": 53, "cohesive_energy_eV_per_atom": 1.9, "band_gap_eV": 0.0, "states_at_fermi_level_per_eV_per_atom": 0.99, "unenhanced_sommerfeld_coefficient_mJ_per_K2_per_mol_of_atoms": 2.34, "density_g_per_cm3": 2.6, "volume_Å3_per_atom": 35.31, "magnetic_order": "none", "dimensions_of_bonding": 3, "is_polar": false, "nearest_neighbours_Å": {"Mg–Mg": 3.22, "Ca–Mg": 3.38, "Ba–Mg": 3.77, "Ba–Ca": 3.9}, "neighbours": {"Ba1": "6 Ca at 3.90 Å, 12 Mg at 4.38 Å and 2 Ba at 4.48 Å", "Ba2": "12 Mg (6 at 3.77, 3 at 3.98 and 3 at 4.00 Å) and 4 Ba (3 at 4.28 and 1 at 4.48 Å)", "Ca": "6 Mg (3 at 3.38 and 3 at 3.42 Å), 3 Ba at 3.90 Å and 3 Ca at 3.90 Å", "Mg1": "6 Mg at 3.22 Å and 6 Ba at 4.00 Å [icosahedron]", "Mg2": "5 Mg (1 at 3.22, 2 at 3.36 and 2 at 3.39 Å), 2 Ca at 3.38 and 3.42 Å and 5 Ba (2 at 3.77, 1 at 3.98 and 2 at 4.38 Å) [icosahedron]"}, "lowest_mixture_of_other_formulas": [{"formula": "CaMg2", "space_group": "P6_3/mmc", "share_of_atoms": 0.5, "formation_energy_eV_per_atom": -0.131, "structure_is_from": "the Materials Project"}, {"formula": "BaMg2", "space_group": "P6_3/mmc", "share_of_atoms": 0.375, "formation_energy_eV_per_atom": -0.097, "structure_is_from": "the Materials Project"}, {"formula": "Ba", "share_of_atoms": 0.125}], "energy_above_that_mixture_meV_per_atom": 53}, "notes_on_the_results": {"notes": ["No moments survive from a start with parallel spins."]}, "run_times": {"relaxation_and_ground_state": ["The learned potential PET-MAD, first guess at the structure, which DFT may not use (12 atoms): 10 s on 4 vCPUs (AMD EPYC).", "r²SCAN single point, 3 runs (12 atoms): from 9 s (108 k-points, light settings) to 24 s (25 k-points, spin-polarised) on 4 vCPUs (AMD EPYC), summing to 56 s.", "r²SCAN relaxation, 2 runs (12 atoms): 11 s (108 k-points, 5 steps) and 13 s (256 k-points, 3 steps) on 16 vCPUs (AMD EPYC).", "r²SCAN single point with band energies (12 atoms, 108 k-points, bands at 68 k-points): 11 s on 16 vCPUs (AMD EPYC).", "Together these used 14 vCPU-minutes."]}}